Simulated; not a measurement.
{"formula": "YbAgGe", "space_group": "P-62m", "property": "a calculation that gave no result", "of": "the elastic constants, and the bulk, shear and Young's moduli, in a hybrid", "method": {"name": "small strains in a hybrid, starting from the crystal as relaxed in r²SCAN0", "program": "dft", "in_general": "The crystal is strained slightly along each independent direction, in the hybrid that relaxed it and its own magnetic order. Each cell's atoms are relaxed on a coarse k-mesh, and r²SCAN's change of stress on a fine one corrects for that, except in a magnetic or correlated insulator, or where a strain nearly closes r²SCAN's gap. The moduli are Hill's means at 0 K. The DFT code relaxes the crystal and each strained cell's atoms, and gives the stresses. Our own scripts combine them and fit the constants."}, "notes": ["Its times may leave out other runs that it had begun."], "structure": {"cell": {"a": 7.045, "c": 4.155}, "sites": [["Yb", "3f", 0.4157, 0, 0], ["Ag", "3g", 0.7486, 0, 0.5], ["Ge", "1a", 0, 0, 0], ["Ge", "2d", "1/3", "2/3", 0.5]], "relaxed_in": "r²SCAN0", "starting_structure": "a measured one from the Crystallography Open Database"}, "notes_on_the_results": {"notes": ["The electrons did not reach self-consistency."]}, "run_times": {"this_calculation": ["r²SCAN0 relaxation in a fixed cell for the elastic constants, with its SCF unconverged, 2 runs (9 atoms, 96 k-points, spin-polarised): 2.6 to 5.0 min each on 16 vCPUs (Intel Xeon)."]}}